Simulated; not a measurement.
{"formula": "GeSiON2", "space_group": "Cm", "property": "elastic stiffness", "method": {"name": "r²SCAN, from the stresses under strains of about 1% with the atoms relaxed, at 0 K", "program": "dft", "known_error": "In our tests of r²SCAN on semiconductors and insulators without moments, the bulk modulus was typically 6% from the measured one (167 crystals), and the shear modulus 4%, mostly too high (57)."}, "notes": ["The constants are the independent ones, in Voigt's notation, with x along a and y in the plane of a and b.", "The first three moduli are a polycrystal's, as Hill's means of Reuss's and Voigt's bounds, and they give the sound speeds and the Debye temperature. The hydrostatic bulk modulus is a single crystal's, in the limit of zero pressure. The minimum conductivity is Cahill's estimate of what vibrations alone would carry in the same solid fully disordered, at high temperature, and isn't the crystal's.", "An elastically stable crystal can still have unstable vibrations.", "The remaining notes are on the crystal's structure and ground state.", "The gap in r²SCAN is typically 20 to 30% too narrow, by our tests."], "values": {"bulk_modulus_GPa": 118, "shear_modulus_GPa": 82.9, "young_modulus_GPa": 202, "poisson_ratio": 0.22, "elastically_stable": true, "elastic_constants_GPa": {"C11": 218, "C12": 75.0, "C13": 28.0, "C22": 258, "C23": 46.7, "C33": 297, "C44": 49.4, "C55": 121, "C66": 63.7, "C15": -1.8, "C25": 2.2, "C35": 0.9, "C46": -1.2}, "density_g_per_cm3": 3.78, "hydrostatic_bulk_modulus_GPa": 118, "bulk_modulus_bounds_GPa": [118, 119], "shear_modulus_bounds_GPa": [77.4, 88.4], "universal_anisotropy_index": 0.72, "bulk_over_shear_modulus": 1.43, "young_moduli_along_x_y_z_GPa": [195, 228, 288], "linear_compressibilities_along_x_y_z_per_TPa": [3.43, 2.4, 2.67], "longitudinal_sound_speed_km_per_s": 7.79, "transverse_sound_speed_km_per_s": 4.69, "mean_sound_speed_km_per_s": 5.18, "debye_temperature_K": 661, "minimum_lattice_thermal_conductivity_W_per_m_K": 1.8}, "structure": {"cell": {"a": 5.623, "b": 9.077, "c": 4.987, "beta": 90.49}, "sites": [["Ge", "4b", 0, 0.1781, 0], ["Si", "4b", 0.195, 0.3266, 0.4952], ["O", "2a", 0.1119, 0, 0.9485], ["O", "2a", 0.6585, 0, 0.4212], ["N", "4b", 0.2124, 0.2989, 0.8346], ["N", "4b", 0.4633, 0.2734, 0.354]], "relaxed_in": "r²SCAN", "starting_structure": "a calculated one from the Materials Project"}, "ground_state": {"method": "r²SCAN", "program": "dft", "energy_above_hull_meV_per_atom": 51, "magnetic_order": "none"}, "run_times": {"this_property": ["r²SCAN relaxation in a fixed cell for the elastic constants, 8 runs (10 atoms, 150 k-points): from 11 s (3 steps) to 63 s (5 steps) on 4 vCPUs, summing to 4.8 min.", "r²SCAN relaxation in a fixed cell for the elastic constants (10 atoms, 150 k-points, 5 steps): 41 s on 16 vCPUs (AMD EPYC).", "Together these used 30 vCPU-minutes."]}}